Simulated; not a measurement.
{"material": "amorphous ZrO₂", "defect": "Yb in place of Zr", "method": "These results are calculated by density functional theory, in the hybrid HSE06 unless a key names another functional. The film is modelled by 6 periodic cells, with no surface, which were chosen from 12 for a low energy and a wide gap. First the learned potential PET-MAD-S 1.6 quenched them from the melt at about 70 K/ps, with springs to keep hot anions from pairing. r²SCAN then aged each by keeping whichever of over 100 local disturbances lowered it, and r²SCAN+rVV10 relaxed it to zero stress. Plain r²SCAN then relaxed its atoms once more. Each site is a random Zr atom of a cell. The film only relaxes about the defect, and isn't melted or annealed with it, so an impurity that was there during growth may be bonded otherwise. Our plane-wave PAW DFT code relaxed each charge at fixed volume and spin, first in r²SCAN (500 eV) from distorted starts and from the neighbouring charges' structures, and then in HSE06 (450 eV) from the best of those, at Γ. Spin–orbit coupling and zero-point motion are left out. Charged cells have Kumagai and Oba's correction, and vertical levels that of Gake et al., both in our own code, with the film's dielectric constants from perturbation theory in r²SCAN, at Γ in one to three of its cells.", "known_error": "In our tests, mostly on vacancies, H and main-group guests in oxides and nitrides, a site's thermodynamic level in HSE06 moved by 0.05 eV in VASP at the same structures (root mean square), by 0.2 in a cell four times as large, and by 0.2 with 60% more starts, which moved a mean of six sites by 0.1. Most hardly moved, and a few by 1 eV or more. Those starts moved HSE06's vertical levels by 0.4 eV, and formation energies in both HSE06 and r²SCAN by 0.2, apart from two sites in Si₃N₄. Where we compared them, HSE06's gaps of such cells lay from about 1.5 eV under measured ones (SiO₂ and AlN) to about 1 over (Nb₂O₅), so whether a level near an edge is in a real film's gap isn't settled.", "check_against_measurements": "In HSE06, eleven vertical levels in amorphous oxides were 0.9 eV from measured absorption, photoemission and detrapping energies (root mean square), which misses our bar of 0.6, though an absorption also has the attraction that these leave out. The error in a change was 1.2 eV, against 2.1 for predicting none. HSE06's thermodynamic levels in two silicate glasses failed against redox potentials in melts: under 80% of pairs were in order, and changes were worse than predicting none. A melt compensates each charge and these cells don't, and the errors follow the defect's charge, by about 1 eV for each unit.", "warnings": ["Where a relaxed state has an unpaired hole on the film's anions, its spin was only tried parallel to the 4f shell's."], "definitions": "A level is the Fermi level at which two relaxed charges are equal in energy, whatever barrier lies between them. A vertical level keeps the atoms of its first charge, and has no attraction between electron and hole. Each method's edges are its own highest filled and lowest empty levels of the same cell with nothing added. They can be tail states, and they and the film's own traps can lie on the miscoordinated atoms that a fast quench leaves. U is the level at which a charge gains an electron less that at which it loses one. It is given only at sites where every carrier is on or beside the defect, and the spin on the Yb changes in both steps with no bond between anions made or broken, so its mean needn't be the difference of the mean levels. A carrier counts as spread if under about half of it lies in a sphere of 15 atoms' volume. So small a cell can't hold a shallow, hydrogen-like state. A state with no unpaired electron is spin-restricted. Each method has its own state of each charge, which is the lowest that it found, except that one with a spread carrier has to be 0.7 eV lower to count, and one with a carrier trapped elsewhere 0.5 eV. Charges that weren't tried can be lower, as the film itself can trap further carriers. A bond is any contact within 0.45 Å of the covalent radii's sum that no third atom bridges at over 80°. Formation energies have the Fermi level at the method's own valence edge, and exchange atoms with fcc Yb and ω-Zr. They leave out what the glass itself gained, where undoing the defect shows a gain. If the Yb held all the change, its formal valence would be the charge plus 4.", "charges_tried": ["0", "−1", "−2"], "sites": 6, "levels": [{"charges": "0/−1", "above_valence_edge_in_hse06_ev": {"mean": 0.94, "standard_deviation": 0.26, "sites": 6}, "below_conduction_edge_in_hse06_ev": {"mean": 4.27, "standard_deviation": 0.2, "sites": 6}, "above_valence_edge_by_site_in_hse06_ev": [1.09, 1.08, 1.05, 0.58, 1.21, 0.65], "above_valence_edge_where_all_carriers_are_on_or_beside_the_defect_in_hse06_ev": {"mean": 0.91, "standard_deviation": 0.28, "sites": 5}, "above_valence_edge_in_r2scan_ev": {"mean": 0.35, "standard_deviation": 0.21, "sites": 6}, "notes_on_hse06": ["At 5 of the 6 sites the spin changes on the atoms beside the Yb, and hardly on the Yb itself.", "At 1 of the 6 sites a carrier lies mainly on the film's atoms beyond the defect's first neighbours at charge 0, in a trap that the film has anyway or that the defect made."]}, {"charges": "−1/−2", "above_valence_edge_in_hse06_ev": {"mean": 4.73, "standard_deviation": 0.23, "sites": 6}, "below_conduction_edge_in_hse06_ev": {"mean": 0.48, "standard_deviation": 0.23, "sites": 6}, "above_valence_edge_by_site_in_hse06_ev": [4.68, 4.65, 5.08, 4.41, 4.9, 4.68], "above_valence_edge_in_r2scan_ev": {"mean": 3.24, "standard_deviation": 0.17, "sites": 6}}], "vertical_levels": [{"from_charge": "0", "to_charge": "−1", "above_valence_edge_in_hse06_ev": {"mean": 2.5, "standard_deviation": 0.37, "sites": 5}, "below_conduction_edge_in_hse06_ev": {"mean": 2.69, "standard_deviation": 0.28, "sites": 5}, "above_valence_edge_by_site_in_hse06_ev": [null, 2.92, 2.68, 2.04, 2.67, 2.2], "notes_on_hse06": ["At 1 of the 6 sites there is no value, as a carrier lay away from the defect, the orbital nearest the gap wasn't the defect's, the changed state wasn't found on it, or a calculation failed. The mean leaves such sites out."]}, {"from_charge": "−1", "to_charge": "0", "above_valence_edge_in_hse06_ev": {"mean": 0.05, "sites": 1}, "below_conduction_edge_in_hse06_ev": {"mean": 5.21, "sites": 1}, "above_valence_edge_by_site_in_hse06_ev": [null, null, null, null, 0.05, null], "notes_on_hse06": ["At 5 of the 6 sites there is no value, as a carrier lay away from the defect, the orbital nearest the gap wasn't the defect's, the changed state wasn't found on it, or a calculation failed. The mean leaves such sites out."]}, {"from_charge": "−1", "to_charge": "−2", "above_valence_edge_in_hse06_ev": {"mean": 5.61, "standard_deviation": 0.22, "sites": 6}, "below_conduction_edge_in_hse06_ev": {"mean": -0.4, "standard_deviation": 0.2, "sites": 6}, "above_valence_edge_by_site_in_hse06_ev": [5.54, 5.54, 5.89, 5.26, 5.75, 5.68], "notes_on_hse06": ["At all 6 sites it lies within the conduction band."]}, {"from_charge": "−2", "to_charge": "−1", "above_valence_edge_in_hse06_ev": {"mean": 3.73, "standard_deviation": 0.22, "sites": 6}, "below_conduction_edge_in_hse06_ev": {"mean": 1.48, "standard_deviation": 0.22, "sites": 6}, "above_valence_edge_by_site_in_hse06_ev": [3.69, 3.7, 4.04, 3.45, 3.94, 3.56]}], "states_in_hse06": [{"charge": "0", "sites_by_where_its_carriers_lie": {"on or beside the defect": 5, "some trapped elsewhere in the film": 1}, "sites_where_it_is_the_lowest_of_the_charges_tried_somewhere_in_the_gap": 6, "sites_by_unpaired_electrons": {"2": 6}, "sites_by_element_with_most_spin": {"Yb": 6}, "sites_where_a_start_failed_so_that_the_lowest_state_may_be_missed": 1, "the_guests_spin_and_bonds_are_of": "the 5 of these sites with no carrier elsewhere", "spin_on_the_added_Yb_where_the_state_has_unpaired_electrons": {"mean": 0.98, "standard_deviation": 0.01, "sites": 5}, "bonds_of_the_added_Yb": {"O": {"mean_number": 6.8, "mean_length_angstrom": 2.28}}, "formation_energy_in_r2scan_ev": {"mean": 3.04, "standard_deviation": 0.14, "sites": 6}}, {"charge": "−1", "sites_by_where_its_carriers_lie": {"on or beside the defect": 6}, "sites_where_it_is_the_lowest_of_the_charges_tried_somewhere_in_the_gap": 6, "sites_by_unpaired_electrons": {"1": 6}, "sites_by_element_with_most_spin": {"Yb": 6}, "spin_on_the_added_Yb_where_the_state_has_unpaired_electrons": {"mean": 0.99, "standard_deviation": 0.0, "sites": 6}, "bonds_of_the_added_Yb": {"O": {"mean_number": 6.5, "mean_length_angstrom": 2.27}}, "formation_energy_in_r2scan_ev": {"mean": 3.39, "standard_deviation": 0.25, "sites": 6}}, {"charge": "−2", "sites_by_where_its_carriers_lie": {"on or beside the defect": 6}, "sites_where_it_is_the_lowest_of_the_charges_tried_somewhere_in_the_gap": 6, "sites_by_unpaired_electrons": {"0": 6}, "bonds_of_the_added_Yb": {"O": {"mean_number": 6.7, "mean_length_angstrom": 2.39}}, "formation_energy_in_r2scan_ev": {"mean": 6.62, "standard_deviation": 0.41, "sites": 6}}], "film": {"cells": 6, "atoms_in_a_cell": {"O": 72, "Zr": 36}, "atoms_of_all_its_cells_by_number_of_bonds_in_r2scan": {"O": {"2": 12, "3": 262, "4": 156, "5": 2}, "Zr": {"5": 6, "6": 79, "7": 109, "8": 21, "9": 1}}, "density_in_r2scan_rvv10_g_per_cm3": 5.51, "static_dielectric_constant_in_r2scan": 21.55, "electronic_dielectric_constant_in_r2scan": 4.72, "gap_in_hse06_ev": 5.21, "gap_in_r2scan_ev": 4.05, "cells_found_to_trap_one_hole_stably_with_nothing_added_in_hse06": "6 of 6", "level_of_that_hole_above_valence_edge_in_hse06_ev": {"mean": 0.97, "standard_deviation": 0.06, "sites": 6}, "cells_found_to_trap_one_electron_stably_with_nothing_added_in_hse06": "6 of 6", "level_of_that_electron_above_valence_edge_in_hse06_ev": {"mean": 4.61, "standard_deviation": 0.12, "sites": 6}}, "run_times": ["a batch of r²SCAN relaxations in our DFT code, 61 runs (108 atoms): 10 to 8,080 s each on 16 vCPUs (AMD EPYC).", "a batch of HSE06 relaxations in our DFT code, 32 runs (108 atoms): 37 to 38,616 s each on 16 vCPUs (AMD EPYC).", "a batch of HSE06 single points in our DFT code, 6 runs (108 atoms): 2,666 to 4,926 s each on 16 vCPUs (AMD EPYC)."]}